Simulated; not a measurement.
{"formula": "Gd5Y11O24", "space_group": "P1", "property": "infrared spectrum", "method": {"name": "r²SCAN, from the harmonic vibrations at Γ and the Born charges, with those charges from Berry phases, and with the electronic permittivity in HSE06", "program": "dft", "known_error": "In our tests of r²SCAN on 200 measured infrared and Raman lines of 41 crystals, half of the frequencies were within 1.6% and nine in ten within 7%, soft ones worst, but no intensity was compared with a measurement; none of those tests was on a magnet."}, "notes": ["In our tests HSE06's electronic permittivity was 5% below the measured one in MnO, and 7 to 25% below PBEsol+U's in four oxides.", "By symmetry, the optical modes are 117A, seen in both Raman and infrared spectra.", "Only a few kinds of bond are examined in naming a mode's motion, so it may also stretch others.", "The lines are at their harmonic, transverse frequencies. Stability away from Γ wasn't calculated. Intensities are areas, averaged over directions and for a mole of the formula as it's written. A relative one has the largest as 100. Only the main shares of the kinetic energy are given.", "The remaining notes are on the crystal's structure and ground state.", "The gap in r²SCAN is typically 20 to 30% too narrow, by our tests.", "r²SCAN can choose the wrong magnetic order, or give one to a crystal that really has none."], "caution": "Some of these results are doubtful; see the notes after them.", "values": {"infrared_active_lines": 117, "strongest_line_cm-1": 353, "its_intensity_km_per_mol": 3887, "total_intensity_km_per_mol": 33506, "highest_polar_longitudinal_frequency_cm-1": 619, "lines": [{"frequency_cm-1": 99, "symmetry": "A", "relative_intensity": 0, "raman_active": true, "kinetic_energy": "Gd 71%, Y 22%"}, {"frequency_cm-1": 102, "symmetry": "A", "relative_intensity": 0, "raman_active": true, "kinetic_energy": "Gd 66%, Y 28%"}, {"frequency_cm-1": 102, "symmetry": "A", "relative_intensity": 0, "raman_active": true, "kinetic_energy": "Gd 66%, Y 29%"}, {"frequency_cm-1": 105, "symmetry": "A", "relative_intensity": 0, "raman_active": true, "kinetic_energy": "Gd 66%, Y 27%"}, {"frequency_cm-1": 107, "symmetry": "A", "relative_intensity": 0, "raman_active": true, "kinetic_energy": "Gd 47%, Y 46%"}, {"frequency_cm-1": 109, "symmetry": "A", "relative_intensity": 0, "raman_active": true, "kinetic_energy": "Gd 68%, Y 26%"}, {"frequency_cm-1": 112, "symmetry": "A", "relative_intensity": 0, "raman_active": true, "kinetic_energy": "Gd 54%, Y 40%"}, {"frequency_cm-1": 115, "symmetry": "A", "relative_intensity": 0, "raman_active": true, "kinetic_energy": "Y 49%, Gd 44%"}, {"frequency_cm-1": 117, "symmetry": "A", "relative_intensity": 0, "raman_active": true, "kinetic_energy": "Y 48%, Gd 45%"}, {"frequency_cm-1": 119, "symmetry": "A", "relative_intensity": 0, "raman_active": true, "kinetic_energy": "Y 56%, Gd 37%"}, {"frequency_cm-1": 121, "symmetry": "A", "relative_intensity": 0, "raman_active": true, "kinetic_energy": "Y 60%, Gd 32%"}, {"frequency_cm-1": 126, "symmetry": "A", "relative_intensity": 0, "raman_active": true, "kinetic_energy": "Y 75%, Gd 18%"}, {"frequency_cm-1": 136, "symmetry": "A", "relative_intensity": 0, "raman_active": true, "kinetic_energy": "Gd 60%, Y 34%"}, {"frequency_cm-1": 136, "symmetry": "A", "relative_intensity": 0, "raman_active": true, "kinetic_energy": "Gd 58%, Y 38%"}, {"frequency_cm-1": 144, "symmetry": "A", "relative_intensity": 0, "raman_active": true, "kinetic_energy": "Gd 62%, Y 34%"}, {"frequency_cm-1": 147, "symmetry": "A", "relative_intensity": 0, "raman_active": true, "kinetic_energy": "Y 57%, Gd 38%"}, {"frequency_cm-1": 149, "symmetry": "A", "relative_intensity": 0, "raman_active": true, "kinetic_energy": "Y 80%"}, {"frequency_cm-1": 151, "symmetry": "A", "relative_intensity": 0, "raman_active": true, "kinetic_energy": "Y 63%, Gd 32%"}, {"frequency_cm-1": 152, "symmetry": "A", "relative_intensity": 0, "raman_active": true, "kinetic_energy": "Y 69%, Gd 25%"}, {"frequency_cm-1": 153, "symmetry": "A", "relative_intensity": 0, "raman_active": true, "kinetic_energy": "Y 52%, Gd 44%"}, {"frequency_cm-1": 155, "symmetry": "A", "relative_intensity": 0, "raman_active": true, "kinetic_energy": "Y 60%, Gd 34%"}, {"frequency_cm-1": 160, "symmetry": "A", "relative_intensity": 0, "raman_active": true, "kinetic_energy": "Y 77%, Gd 17%"}, {"frequency_cm-1": 165, "symmetry": "A", "relative_intensity": 0, "raman_active": true, "kinetic_energy": "Y 83%"}, {"frequency_cm-1": 168, "symmetry": "A", "relative_intensity": 0, "raman_active": true, "kinetic_energy": "Y 74%, Gd 19%"}, {"frequency_cm-1": 169, "symmetry": "A", "relative_intensity": 0, "raman_active": true, "kinetic_energy": "Y 65%, Gd 28%"}, {"frequency_cm-1": 175, "symmetry": "A", "relative_intensity": 0, "raman_active": true, "kinetic_energy": "Y 75%, Gd 18%"}, {"frequency_cm-1": 176, "symmetry": "A", "relative_intensity": 0, "raman_active": true, "kinetic_energy": "Y 81%"}, {"frequency_cm-1": 183, "symmetry": "A", "relative_intensity": 0, "raman_active": true, "kinetic_energy": "Y 82%"}, {"frequency_cm-1": 186, "symmetry": "A", "relative_intensity": 0, "raman_active": true, "kinetic_energy": "Y 86%"}, {"frequency_cm-1": 188, "symmetry": "A", "relative_intensity": 0, "raman_active": true, "kinetic_energy": "Y 88%"}, {"frequency_cm-1": 203, "symmetry": "A", "relative_intensity": 0, "raman_active": true, "kinetic_energy": "Y 61%, Gd 31%"}, {"frequency_cm-1": 204, "symmetry": "A", "relative_intensity": 0, "raman_active": true, "kinetic_energy": "Y 57%, Gd 35%"}, {"frequency_cm-1": 210, "symmetry": "A", "relative_intensity": 0, "raman_active": true, "kinetic_energy": "Y 69%, Gd 22%"}, {"frequency_cm-1": 212, "symmetry": "A", "relative_intensity": 0, "raman_active": true, "kinetic_energy": "Y 62%, Gd 27%"}, {"frequency_cm-1": 217, "symmetry": "A", "relative_intensity": 0, "raman_active": true, "kinetic_energy": "Y 73%, Gd 18%"}, {"frequency_cm-1": 222, "symmetry": "A", "relative_intensity": 0, "raman_active": true, "kinetic_energy": "Y 79%"}, {"frequency_cm-1": 223, "symmetry": "A", "relative_intensity": 0, "raman_active": true, "kinetic_energy": "Y 75%"}, {"frequency_cm-1": 228, "symmetry": "A", "relative_intensity": 0, "raman_active": true, "kinetic_energy": "Y 82%"}, {"frequency_cm-1": 231, "symmetry": "A", "relative_intensity": 0, "raman_active": true, "kinetic_energy": "Y 85%"}, {"frequency_cm-1": 232, "symmetry": "A", "relative_intensity": 2, "raman_active": true, "kinetic_energy": "Y 84%"}, {"frequency_cm-1": 232, "symmetry": "A", "relative_intensity": 2, "raman_active": true, "kinetic_energy": "Y 82%"}, {"frequency_cm-1": 234, "symmetry": "A", "relative_intensity": 0, "raman_active": true, "kinetic_energy": "Y 84%"}, {"frequency_cm-1": 274, "symmetry": "A", "relative_intensity": 17, "raman_active": true, "kinetic_energy": "Y 66%, O 17%, Gd 17%"}, {"frequency_cm-1": 276, "symmetry": "A", "relative_intensity": 31, "raman_active": true, "kinetic_energy": "Y 59%, O 29%"}, {"frequency_cm-1": 278, "symmetry": "A", "relative_intensity": 15, "raman_active": true, "kinetic_energy": "Y 68%, O 20%"}, {"frequency_cm-1": 283, "symmetry": "A", "relative_intensity": 77, "raman_active": true, "kinetic_energy": "O 76%, Y 22%", "motion": "stretches Y–O"}, {"frequency_cm-1": 284, "symmetry": "A", "relative_intensity": 79, "raman_active": true, "kinetic_energy": "O 64%, Y 33%", "motion": "stretches Y–O"}, {"frequency_cm-1": 285, "symmetry": "A", "relative_intensity": 64, "raman_active": true, "kinetic_energy": "O 63%, Y 35%", "motion": "stretches Y–O"}, {"frequency_cm-1": 300, "symmetry": "A", "relative_intensity": 10, "raman_active": true, "kinetic_energy": "O 92%", "motion": "stretches Y–O"}, {"frequency_cm-1": 304, "symmetry": "A", "relative_intensity": 12, "raman_active": true, "kinetic_energy": "O 91%"}, {"frequency_cm-1": 305, "symmetry": "A", "relative_intensity": 22, "raman_active": true, "kinetic_energy": "O 87%", "motion": "stretches Y–O and Gd–O"}, {"frequency_cm-1": 306, "symmetry": "A", "relative_intensity": 2, "raman_active": true, "kinetic_energy": "O 93%"}, {"frequency_cm-1": 308, "symmetry": "A", "relative_intensity": 27, "raman_active": true, "kinetic_energy": "O 86%", "motion": "stretches Y–O"}, {"frequency_cm-1": 310, "symmetry": "A", "relative_intensity": 7, "raman_active": true, "kinetic_energy": "O 91%", "motion": "stretches Y–O and Gd–O"}, {"frequency_cm-1": 312, "symmetry": "A", "relative_intensity": 21, "raman_active": true, "kinetic_energy": "O 89%", "motion": "stretches Y–O"}, {"frequency_cm-1": 313, "symmetry": "A", "relative_intensity": 2, "raman_active": true, "kinetic_energy": "O 93%"}, {"frequency_cm-1": 314, "symmetry": "A", "relative_intensity": 4, "raman_active": true, "kinetic_energy": "O 93%", "motion": "stretches Y–O"}, {"frequency_cm-1": 316, "symmetry": "A", "relative_intensity": 0, "raman_active": true, "kinetic_energy": "O 95%", "motion": "stretches Gd–O and Y–O"}, {"frequency_cm-1": 318, "symmetry": "A", "relative_intensity": 27, "raman_active": true, "kinetic_energy": "O 90%", "motion": "stretches Y–O"}, {"frequency_cm-1": 319, "symmetry": "A", "relative_intensity": 21, "raman_active": true, "kinetic_energy": "O 93%", "motion": "stretches Y–O"}, {"frequency_cm-1": 319, "symmetry": "A", "relative_intensity": 25, "raman_active": true, "kinetic_energy": "O 92%", "motion": "stretches Y–O"}, {"frequency_cm-1": 320, "symmetry": "A", "relative_intensity": 28, "raman_active": true, "kinetic_energy": "O 94%", "motion": "stretches Y–O"}, {"frequency_cm-1": 322, "symmetry": "A", "relative_intensity": 2, "raman_active": true, "kinetic_energy": "O 97%"}, {"frequency_cm-1": 336, "symmetry": "A", "relative_intensity": 4, "raman_active": true, "kinetic_energy": "O 96%", "motion": "stretches Y–O"}, {"frequency_cm-1": 337, "symmetry": "A", "relative_intensity": 2, "raman_active": true, "kinetic_energy": "O 96%", "motion": "stretches Y–O"}, {"frequency_cm-1": 339, "symmetry": "A", "relative_intensity": 0, "raman_active": true, "kinetic_energy": "O 97%", "motion": "stretches Y–O"}, {"frequency_cm-1": 339, "symmetry": "A", "relative_intensity": 0, "raman_active": true, "kinetic_energy": "O 97%"}, {"frequency_cm-1": 340, "symmetry": "A", "relative_intensity": 0, "raman_active": true, "kinetic_energy": "O 97%", "motion": "stretches Gd–O and Y–O"}, {"frequency_cm-1": 341, "symmetry": "A", "relative_intensity": 0, "raman_active": true, "kinetic_energy": "O 97%"}, {"frequency_cm-1": 344, "symmetry": "A", "relative_intensity": 0, "raman_active": true, "kinetic_energy": "O 96%", "motion": "stretches Y–O"}, {"frequency_cm-1": 345, "symmetry": "A", "relative_intensity": 0, "raman_active": true, "kinetic_energy": "O 96%", "motion": "stretches Y–O and Gd–O"}, {"frequency_cm-1": 349, "symmetry": "A", "relative_intensity": 91, "raman_active": true, "kinetic_energy": "O 90%", "motion": "stretches Y–O"}, {"frequency_cm-1": 351, "symmetry": "A", "relative_intensity": 59, "raman_active": true, "kinetic_energy": "O 92%", "motion": "stretches Y–O"}, {"frequency_cm-1": 352, "symmetry": "A", "relative_intensity": 46, "raman_active": true, "kinetic_energy": "O 92%", "motion": "stretches Y–O"}, {"frequency_cm-1": 353, "symmetry": "A", "relative_intensity": 100, "raman_active": true, "kinetic_energy": "O 89%", "motion": "stretches Y–O"}, {"frequency_cm-1": 366, "symmetry": "A", "relative_intensity": 0, "raman_active": true, "kinetic_energy": "O 93%", "motion": "stretches Y–O"}, {"frequency_cm-1": 367, "symmetry": "A", "relative_intensity": 0, "raman_active": true, "kinetic_energy": "O 93%", "motion": "stretches Y–O"}, {"frequency_cm-1": 369, "symmetry": "A", "relative_intensity": 0, "raman_active": true, "kinetic_energy": "O 94%", "motion": "stretches Y–O"}, {"frequency_cm-1": 370, "symmetry": "A", "relative_intensity": 0, "raman_active": true, "kinetic_energy": "O 94%", "motion": "stretches Y–O"}, {"frequency_cm-1": 371, "symmetry": "A", "relative_intensity": 0, "raman_active": true, "kinetic_energy": "O 95%", "motion": "stretches Y–O"}, {"frequency_cm-1": 380, "symmetry": "A", "relative_intensity": 0, "raman_active": true, "kinetic_energy": "O 93%", "motion": "stretches Y–O"}, {"frequency_cm-1": 382, "symmetry": "A", "relative_intensity": 0, "raman_active": true, "kinetic_energy": "O 96%", "motion": "stretches Y–O and Gd–O"}, {"frequency_cm-1": 383, "symmetry": "A", "relative_intensity": 0, "raman_active": true, "kinetic_energy": "O 95%", "motion": "stretches Y–O"}, {"frequency_cm-1": 385, "symmetry": "A", "relative_intensity": 0, "raman_active": true, "kinetic_energy": "O 94%", "motion": "stretches Y–O"}, {"frequency_cm-1": 388, "symmetry": "A", "relative_intensity": 0, "raman_active": true, "kinetic_energy": "O 93%", "motion": "stretches Y–O"}, {"frequency_cm-1": 397, "symmetry": "A", "relative_intensity": 4, "raman_active": true, "kinetic_energy": "O 98%"}, {"frequency_cm-1": 400, "symmetry": "A", "relative_intensity": 3, "raman_active": true, "kinetic_energy": "O 98%", "motion": "stretches Y–O"}, {"frequency_cm-1": 400, "symmetry": "A", "relative_intensity": 3, "raman_active": true, "kinetic_energy": "O 98%"}, {"frequency_cm-1": 411, "symmetry": "A", "relative_intensity": 0, "raman_active": true, "kinetic_energy": "O 97%", "motion": "stretches Y–O"}, {"frequency_cm-1": 422, "symmetry": "A", "relative_intensity": 0, "raman_active": true, "kinetic_energy": "O 96%", "motion": "stretches Y–O"}, {"frequency_cm-1": 423, "symmetry": "A", "relative_intensity": 0, "raman_active": true, "kinetic_energy": "O 97%", "motion": "stretches Y–O"}, {"frequency_cm-1": 425, "symmetry": "A", "relative_intensity": 0, "raman_active": true, "kinetic_energy": "O 97%", "motion": "stretches Y–O"}, {"frequency_cm-1": 426, "symmetry": "A", "relative_intensity": 0, "raman_active": true, "kinetic_energy": "O 96%", "motion": "stretches Y–O and Gd–O"}, {"frequency_cm-1": 440, "symmetry": "A", "relative_intensity": 2, "raman_active": true, "kinetic_energy": "O 98%", "motion": "stretches Y–O"}, {"frequency_cm-1": 443, "symmetry": "A", "relative_intensity": 3, "raman_active": true, "kinetic_energy": "O 98%", "motion": "stretches Y–O"}, {"frequency_cm-1": 444, "symmetry": "A", "relative_intensity": 3, "raman_active": true, "kinetic_energy": "O 98%", "motion": "stretches Y–O"}, {"frequency_cm-1": 450, "symmetry": "A", "relative_intensity": 0, "raman_active": true, "kinetic_energy": "O 99%", "motion": "stretches Y–O"}, {"frequency_cm-1": 451, "symmetry": "A", "relative_intensity": 0, "raman_active": true, "kinetic_energy": "O 99%", "motion": "stretches Y–O"}, {"frequency_cm-1": 455, "symmetry": "A", "relative_intensity": 0, "raman_active": true, "kinetic_energy": "O 99%", "motion": "stretches Y–O and Gd–O"}, {"frequency_cm-1": 466, "symmetry": "A", "relative_intensity": 0, "raman_active": true, "kinetic_energy": "O 99%", "motion": "stretches Y–O"}, {"frequency_cm-1": 468, "symmetry": "A", "relative_intensity": 0, "raman_active": true, "kinetic_energy": "O 99%", "motion": "stretches Y–O and Gd–O"}, {"frequency_cm-1": 471, "symmetry": "A", "relative_intensity": 0, "raman_active": true, "kinetic_energy": "O 99%", "motion": "stretches Y–O"}, {"frequency_cm-1": 504, "symmetry": "A", "relative_intensity": 0, "raman_active": true, "kinetic_energy": "O 95%", "motion": "stretches Y–O"}, {"frequency_cm-1": 519, "symmetry": "A", "relative_intensity": 0, "raman_active": true, "kinetic_energy": "O 96%", "motion": "stretches Y–O"}, {"frequency_cm-1": 520, "symmetry": "A", "relative_intensity": 0, "raman_active": true, "kinetic_energy": "O 95%", "motion": "stretches Y–O"}, {"frequency_cm-1": 522, "symmetry": "A", "relative_intensity": 0, "raman_active": true, "kinetic_energy": "O 96%", "motion": "stretches Y–O"}, {"frequency_cm-1": 548, "symmetry": "A", "relative_intensity": 10, "raman_active": true, "kinetic_energy": "O 95%", "motion": "stretches Y–O"}, {"frequency_cm-1": 549, "symmetry": "A", "relative_intensity": 8, "raman_active": true, "kinetic_energy": "O 94%", "motion": "stretches Y–O"}, {"frequency_cm-1": 551, "symmetry": "A", "relative_intensity": 9, "raman_active": true, "kinetic_energy": "O 94%", "motion": "stretches Gd–O and Y–O"}, {"frequency_cm-1": 556, "symmetry": "A", "relative_intensity": 0, "raman_active": true, "kinetic_energy": "O 100%", "motion": "stretches Y–O"}, {"frequency_cm-1": 562, "symmetry": "A", "relative_intensity": 0, "raman_active": true, "kinetic_energy": "O 100%", "motion": "stretches Y–O"}, {"frequency_cm-1": 564, "symmetry": "A", "relative_intensity": 0, "raman_active": true, "kinetic_energy": "O 100%", "motion": "stretches Gd–O and Y–O"}, {"frequency_cm-1": 576, "symmetry": "A", "relative_intensity": 0, "raman_active": true, "kinetic_energy": "O 95%", "motion": "stretches Y–O"}, {"frequency_cm-1": 578, "symmetry": "A", "relative_intensity": 0, "raman_active": true, "kinetic_energy": "O 95%", "motion": "stretches Y–O and Gd–O"}, {"frequency_cm-1": 582, "symmetry": "A", "relative_intensity": 0, "raman_active": true, "kinetic_energy": "O 96%", "motion": "stretches Y–O"}, {"frequency_cm-1": 583, "symmetry": "A", "relative_intensity": 0, "raman_active": true, "kinetic_energy": "O 97%", "motion": "stretches Y–O"}, {"frequency_cm-1": 585, "symmetry": "A", "relative_intensity": 0, "raman_active": true, "kinetic_energy": "O 97%", "motion": "stretches Y–O and Gd–O"}]}, "structure": {"cell": {"a": 9.228, "b": 9.244, "c": 9.245, "alpha": 109.54, "beta": 109.39, "gamma": 109.44}, "sites": [["Gd", "1a", 0, 0, 0], ["Gd", "1a", 0.0315, 0.749, 0.2183], ["Gd", "1a", 0.3143, 0.7803, 0.0315], ["Gd", "1a", 0.7489, 0.2802, 0.9668], ["Gd", "1a", 0.8125, 0.7807, 0.5308], ["Y", "1a", 0.0319, 0.2493, 0.716], ["Y", "1a", 0.065, 0.5633, 0.5007], ["Y", "1a", 0.2503, 0.2829, 0.4686], ["Y", "1a", 0.2818, 0.0312, 0.7486], ["Y", "1a", 0.283, 0.5313, 0.2512], ["Y", "1a", 0.4971, 0.4965, 0.9981], ["Y", "1a", 0.5307, 0.8125, 0.7818], ["Y", "1a", 0.5318, 0.3134, 0.2823], ["Y", "1a", 0.5645, 0.0647, 0.4996], ["Y", "1a", 0.7793, 0.5295, 0.7479], ["Y", "1a", 0.782, 0.032, 0.2505], ["O", "1a", 0.011, 0.3024, 0.4891], ["O", "1a", 0.0134, 0.488, 0.2212], ["O", "1a", 0.0224, 0.0033, 0.2646], ["O", "1a", 0.0449, 0.8022, 0.4822], ["O", "1a", 0.0487, 0.7673, 0.9748], ["O", "1a", 0.055, 0.0452, 0.7913], ["O", "1a", 0.2385, 0.4962, 0.9794], ["O", "1a", 0.2532, 0.2635, 0.2114], ["O", "1a", 0.2717, 0.7927, 0.7793], ["O", "1a", 0.2926, 0.2701, 0.7174], ["O", "1a", 0.3157, 0.8015, 0.2938], ["O", "1a", 0.3243, 0.5628, 0.5211], ["O", "1a", 0.5089, 0.0179, 0.7049], ["O", "1a", 0.5105, 0.2914, 0.5208], ["O", "1a", 0.5167, 0.2577, 0.0189], ["O", "1a", 0.5449, 0.0649, 0.2408], ["O", "1a", 0.5501, 0.5704, 0.2779], ["O", "1a", 0.5549, 0.7594, 0.0105], ["O", "1a", 0.7365, 0.7567, 0.7376], ["O", "1a", 0.7474, 0.5405, 0.9865], ["O", "1a", 0.7709, 0.9916, 0.4775], ["O", "1a", 0.7888, 0.0697, 0.0213], ["O", "1a", 0.8123, 0.5172, 0.5094], ["O", "1a", 0.8236, 0.3031, 0.7574]], "relaxed_in": "r²SCAN", "starting_structure": "a guess, made by putting other elements into another crystal's structure, and relaxing or resizing it with learned potentials"}, "ground_state": {"method": "r²SCAN", "program": "dft", "energy_above_hull_meV_per_atom": 1, "magnetic_order": "ferrimagnetic", "kind_of_order_is_decided_in_this_method": false}, "notes_on_the_results": {"notes": ["The second strongest line, at 349 cm⁻¹, is 91% as strong as the strongest, so a small error could make them change places.", "The Born charges, as means over directions and each element's atoms, are 3.72 for Gd, 3.70 for Y and −2.47 for O. A line's dipole needn't follow from the mean Born charges, since their principal values run from 2.85 to 4.30 for Y.", "The remaining notes are on the crystal's structure and ground state.", "The magnetic order is undecided, since the lowest states are too close to rank with confidence.", "The gap depends on the order: in r²SCAN and on the same k-points, another state, with opposed spins and no net moment, has a gap that is 0.05 eV wider."]}, "run_times": {"this_property": ["r²SCAN finite-difference Γ-point phonons with their ground state (40 atoms, 3×3×3 k-mesh, spin-polarised): 2.0 h on 16 vCPUs (AMD EPYC).", "r²SCAN single point with Berry-phase polarisation, 241 runs (40 atoms, 3×3×3 k-mesh, spin-polarised): 40 to 65 s each on 16 vCPUs (AMD EPYC), summing to 3.5 h.", "HSE06 single point (40 atoms, 8 k-points, spin-polarised): 90 s on 16 vCPUs (AMD EPYC).", "HSE06 DFPT permittivity and Born charges with their ground state (40 atoms, 8 k-points, further k-points of its own for the field's response, spin-polarised): 16 min on 32 vCPUs (AMD EPYC).", "Together these used 98 vCPU-hours."]}}